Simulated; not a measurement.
{"formula": "LaZnSbO", "space_group": "P4/nmm", "property": "refractive index and optical absorption", "method": {"name": "r²SCAN by independent particles, moved to HSE06's gap, without excitons, local fields, phonons or spin–orbit coupling", "program": "dft", "known_error": "In our test on PbTe, whose gap spin–orbit coupling nearly closes, this method falsely made it a solar cell of 28% efficiency."}, "notes": ["The remaining notes are on the crystal's structure and ground state.", "With spin–orbit coupling a gap in r²SCAN is usually too narrow, so it needn't be nearer the real one than the gap without."], "caution": "Some of these results are doubtful; see the notes after them.", "values": {"refractive_index_at_long_wavelengths": 3.19, "electronic_permittivity": 10.2, "refractive_index_at_589_nm": 3.83, "refractive_index_at_589_nm_by_polarisation": {"across c": 3.98, "along c": 3.51}, "birefringence_at_long_wavelengths": 0.163, "birefringence_at_589_nm": 0.474, "abbe_number": null, "onset_of_direct_absorption_at_1_per_μm_eV": 2.04, "onset_above_band_gap_eV": 1.45, "onset_of_direct_absorption_at_10_per_μm_eV": 2.7, "direct_absorption_at_589_nm_per_μm": 2.1, "efficiency_of_an_ideal_solar_cell_0.5_μm_thick_by_direct_absorption_percent": 3.7}, "structure": {"origin_choice": 2, "cell": {"a": 4.227, "c": 9.605}, "sites": [["La", "2c", 0.25, 0.25, 0.3797], ["Zn", "2a", 0.75, 0.25, 0], ["Sb", "2c", 0.25, 0.25, 0.8226], ["O", "2b", 0.75, 0.25, 0.5]], "relaxed_in": "r²SCAN", "starting_structure": "a calculated one from the Materials Project"}, "ground_state": {"method": "r²SCAN", "program": "dft", "energy_above_hull_meV_per_atom": 0, "magnetic_order": "none"}, "notes_on_the_results": {"notes": ["Spin–orbit coupling takes much of HSE06's gap, so this spectrum, which lacks it, may be far from the real one.", "Every transition is moved up by 0.38 eV, which makes the least direct gap 0.58 eV, as in HSE06. That is also its band gap.", "The transition across r²SCAN's least direct gap, at Γ, is forbidden or nearly so: its Kane energy 2|p|²/m is under 0.01 eV. The first transition at that point whose mean Kane energy is 1 eV or more lies 1.77 eV higher.", "Direct absorption that is under 1 per μm, but can still matter in a thick piece, begins at the least direct gap of 0.58 eV.", "Some polarisation reaches 1 per μm at 2.03 eV, and at 2.52 eV all of them do, a spread of 0.50 eV. By axis, it is first reached at 2.03 eV across c and 2.52 eV along c.", "Up to 8 eV, the mean ε₂, smoothed, has a peak of 24 at 4.0 eV.", "Light of 589 nm lies above the direct gap, so the index there is the real part of a complex one, which we haven't tested and which can change fast with the wavelength. The mean index rises by 0.4420 from 656 to 486 nm, for an Abbe number of 6.4, which doesn't count, since the crystal absorbs at or near those wavelengths.", "Sunlight (AM1.5G) offers 63.1 mA/cm² above the band gap of 0.58 eV, of which a film 500 nm thick on a mirror, with no reflection at its front, absorbs 14.4. With only the radiative loss of a perfect absorber with that gap, a film's efficiency would be 3.7%. That is as uncertain as the absorption near the edge.", "The shift exceeds the gap that it corrects, so the strength of the absorption near the edge is uncertain. If p, d or f levels of Sb form a band edge, spin–orbit coupling mixes them, which can brighten a weak or forbidden transition, though not one that parity forbids, and can shrink the spread between polarisations. r²SCAN misplaces the f levels of La, so the transitions from or to them are unreliable.", "Spin–orbit coupling, which is left out, narrows the least direct gap by 0.24 eV, and may move the onsets by as much. The absorption at 589 nm could then be much stronger. A solar cell's efficiency could be far from this one.", "The onsets share the error of HSE06's gap. In our tests on 27 semiconductors to which it gave under 1 eV, HSE06 missed the measured gap by 0.2 eV on average.", "The remaining notes are on the crystal's structure and ground state.", "In r²SCAN, a gap as narrow as this crystal's is often half the real one, or less."]}, "run_times": {"this_property": ["HSE06 single point (8 atoms, 147 k-points): 30 s on 16 vCPUs (AMD EPYC).", "HSE06 single point with band energies, 5 runs (8 atoms, 147 k-points): from 73 s (bands at 5 k-points) to 2.4 min (bands at 9 k-points) on 16 vCPUs (AMD EPYC), summing to 8.9 min.", "r²SCAN single point with independent-particle optics, 2 runs (8 atoms, 196 k-points): 9 s (1 k-point for the optics, 35 empty bands) and 2.2 min (57 empty bands) on 4 vCPUs (AMD EPYC).", "Together these used 2.7 vCPU-hours."]}}